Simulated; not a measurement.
{"formula": "AgCdInS3", "space_group": "Cm", "property": "point defect", "of": {"defect": "In on Cd's site"}, "method": {"name": "HSE06 supercell at one k-point, with the atoms held where r²SCAN+rVV10 left them after a search in PBEsol, and corrected for its size", "program": "VASP 6.6.1, with our DFT code for the band gap and the permittivities, and pydefect 0.10.1 for the correction"}, "notes": ["Charges from +1 to −1 were calculated, in a supercell of 48 atoms whose images lie 10.0 Å apart. There, at one mean-value k-point, away from Γ, VASP relaxed ten defect structures with PBEsol, and then, with r²SCAN+rVV10, the best at each charge that the defect held. A relaxation stops, often at its first step in the second functional, once it is predicted to gain under 4 meV more in the first or 8 meV in the second, and that gain is counted. One that runs out of steps may have up to 50 meV left. The size correction (after Kumagai and Oba) uses a static permittivity of 9.2 to 10.3 by axis.", "Only the nearest neighbours are listed, so longer bonds may be left out.", "A shallow level's depth isn't the hybrid's own, since the model takes its mass and permittivity from the study in r²SCAN.", "The remaining notes are on the crystal's structure and ground state.", "r²SCAN+rVV10 puts Cu's and Ag's filled d levels too high, so such a compound's gap is typically 0.6 to 1.1 eV too narrow, and can close."], "structure": {"cell": {"a": 13.647, "b": 4.076, "c": 5.87, "beta": 115.59}, "sites": [["Ag", "2a", 0, 0, 0], ["Cd", "2a", 0.3358, 0, 0.3373], ["In", "2a", 0.6627, 0, 0.6511], ["S", "2a", 0.167, 0, 0.9073], ["S", "2a", 0.5004, 0, 0.2547], ["S", "2a", 0.829, 0, 0.5848]], "relaxed_in": "r²SCAN+rVV10", "starting_structure": "a calculated one, made by putting other elements into a structure from the Materials Project or the Crystallography Open Database and relaxing it with the learned potential PET-OMat"}, "values": {"host_band_gap_eV": 1.25, "stable_charges": [1, 0], "transition_levels": [{"charges": "+1/0", "above_valence_band_eV": 1.23, "below_conduction_band_eV": 0.02, "kind": "shallow donor"}]}, "ground_state": {"method": "r²SCAN+rVV10", "program": "our DFT code", "energy_above_hull_meV_per_atom": 20, "magnetic_order": "none"}, "notes_on_the_results": {"notes": ["VASP then ran HSE06 on two of the defect's structures and on the perfect cell, with the atoms held. Those are the states that were stable in r²SCAN or might become so, and the hybrid hasn't tested any other charge. The valence-band top is the perfect cell's highest level, moved by r²SCAN's step from its k-point to the true top, and the gap of 1.3 eV is HSE06's by our DFT code.", "As the Fermi level rises through the gap, the defect's charge goes from +1 to 0. (+1/0) is shallow: no deeper state of its electron was found, and a hydrogen-like model with a calculated band mass of 0.15 free-electron masses binds it by roughly 0.022 eV. No negative state was found to be stable in the gap.", "Counting from the valence-band top, the study from r²SCAN+rVV10's energies, in the same gap, has (+1/0) shallow, about 0.022 eV from the conduction-band bottom by a hydrogen-like model.", "At a charge of +1, it has 4 S at 2.44 to 2.51 Å, where Cd had 4 S at 2.49 to 2.58 Å."], "on_the_method": {"known_error": "This sort of defect wasn't checked systematically, but donors' levels deeper than 0.1 eV were 0.3 eV from measured ones on average, and anion vacancies' 0.5 eV."}}, "run_times": {"this_property": ["Our DFT code, r²SCAN single point, 2 runs (6 atoms): 6 s (64 k-points) and 18 s (243 k-points) on 4 vCPUs (Intel Xeon).", "Our DFT code, r²SCAN single point with band energies, 2 runs (6 atoms, 144 k-points): 10 s (bands at 10 k-points) and 29 s (bands at 283 k-points) on 4 vCPUs (Intel Xeon).", "Our DFT code, HSE06 single point with band energies (6 atoms, 135 k-points, bands at 1 k-point): 2.4 min on 16 vCPUs (Intel Xeon).", "Our DFT code, r²SCAN single point with band energies (6 atoms, 135 k-points, bands at 4 k-points): 5 s on 4 vCPUs (Intel Xeon 6975P-C).", "Our DFT code, r²SCAN DFPT Γ-point phonons, permittivity and Born charges with their ground state (6 atoms, 243 k-points, further k-points of its own for the field's response): 7 s on one H100 GPU.", "pydefect, finite-size charge corrections, 14 runs: 2 to 3 s each on 4 vCPUs (AMD EPYC), summing to 38 s.", "Its runs, timed or not, include those on the perfect crystal, and the semilocal search for the defect's structures."]}}